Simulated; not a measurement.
{"formula": "NaPdZr2F11", "space_group": "C2/m", "property": "effective masses", "method": {"name": "r²SCAN without spin–orbit coupling or phonons, as the bare bands' conductivity masses, averaged over each edge's carriers at 300 K", "program": "The DFT code and BoltzTraP2 26.3.1", "known_error": "We have no test on magnets or on bands as narrow as its electrons' and holes', whose masses depend strongly on the functional, and whose real carriers often hop as small polarons."}, "notes": ["A carrier's mass is the harmonic mean over directions.", "The distance to the next band is the least at one k-point, among the states within 0.1 eV of the edge.", "The masses are averaged over magnetic domains.", "The moments are held in their order, which a real crystal may have lost at 300 K. Another order, even of nearly the same energy, can halve or double a heavy mass.", "Values are capped at 50 mₑ. A heavier mass is only rough, and the interpolation's noise can make it far too light.", "The remaining notes are on the crystal's structure and ground state.", "r²SCAN can choose the wrong magnetic order, or give one to a crystal that really has none."], "caution": "Some of these results are doubtful; see the notes after them.", "structure": {"cell": {"a": 9.29, "b": 6.86, "c": 7.857, "beta": 116.05}, "sites": [["Na", "2a", 0, 0, 0], ["Pd", "2c", 0, 0, 0.5], ["Zr", "4i", 0.4995, 0, 0.2308], ["F", "2d", 0, 0.5, 0.5], ["F", "4g", 0, 0.3316, 0], ["F", "4i", 0.2589, 0, 0.652], ["F", "4i", 0.265, 0, 0.1072], ["F", "8j", 0.0097, 0.2098, 0.2995]], "relaxed_in": "r²SCAN", "starting_structure": "a measured one from the Crystallography Open Database"}, "values": {"electron_mass_mₑ": "over 50", "electron_masses_by_direction_mₑ": {"at 2° from a": "over 50", "along b": "over 50", "at 2° from the normal to the ab plane": "over 50"}, "electron_density_of_states_mass_mₑ": 22, "effective_density_of_conduction_states_at_300_K_per_cm3": 2.6e+21, "distance_to_the_next_conduction_band_of_its_spin_eV": 0.03, "hole_mass_mₑ": "over 50", "hole_masses_by_direction_mₑ": {"along c": 33, "along b": 41, "normal to the bc plane": "over 50"}, "hole_density_of_states_mass_mₑ": 20, "effective_density_of_valence_states_at_300_K_per_cm3": 2.3e+21, "distance_to_the_next_valence_band_of_its_spin_eV": 0.06}, "ground_state": {"method": "r²SCAN", "program": "dft", "energy_above_hull_meV_per_atom": 12, "magnetic_order": "antiferromagnetic"}, "notes_on_the_results": {"notes": ["Electrons: 100 mₑ at 2° from a, 130 along b and 570 at 2° from the normal to the ab plane, with a harmonic mean of 160. Their density-of-states mass, with all bands and valleys, is 21.9 mₑ. At the edge's own wavevector, the next band of its spin lies 0.06 eV higher. Among the states within 0.1 eV of the edge, that vertical distance falls to about 0.03 eV.", "Holes: 33.4 mₑ along c, 40.8 along b and 2300 normal to the bc plane, with a harmonic mean of 55. Their density-of-states mass, with all bands and valleys, is 20.4 mₑ. At the edge's own wavevector, the next band of its spin lies 0.11 eV lower. Among the states within 0.1 eV of the edge, that vertical distance falls to about 0.06 eV.", "The gap of these bands, 2.63 eV, is well under HSE06's, 4.45, so their edges may be other states than the real ones, or have other shapes.", "The magnetic cell is twice as large as the crystal's primitive cell. That folds the bands, so the next band can be the same one, brought from another wavevector.", "The remaining notes are on the crystal's structure and ground state.", "Without a U, the gap in r²SCAN of a compound with moments on an open d shell can be several times too narrow."]}, "run_times": {"this_property": ["r²SCAN single point with band energies, 4 runs (30 atoms, 96 k-points, spin-polarised): from 45 s (bands at 40 k-points) to 2.5 min (bands at 320 k-points) on 16 vCPUs (AMD EPYC), summing to 5.7 min.", "BoltzTraP2, band interpolation and Boltzmann transport (30 atoms, 14 bands, 71 irreducible k-points): 5 s on 4 vCPUs (Intel Xeon).", "Together these used 92 vCPU-minutes."]}}